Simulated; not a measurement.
{"formula": "Ti2PdSn", "space_group": "I4/mmm", "property": "optical response and colour of a metal", "method": {"name": "r²SCAN", "program": "dft", "known_error": "In our tests on 21 metals, its reflectance near 633 nm missed the measured one by 4 percentage points in the median, but by 19 to 28 in copper, TiN and AuAl₂, and in an earlier test by 38 in VN."}, "notes": ["The spectrum is that of independent particles, without local fields or spin–orbit coupling. The free electrons' damping isn't calculated, but taken as 0.1 eV. The transitions between bands are smeared by 0.1 eV, and their lifetimes, which would smooth peaks and dips, are left out.", "A reflectance is a flat surface's at normal incidence, and the colour is that of its mirror reflection in daylight. They and ε are means over polarisations. The film is free-standing and has that mean ε, and the sunlight is AM1.5G. The sphere is far smaller than the wavelength, and a value for a range is a mean over photon energy.", "These are the figures of the magnetic order that is given, and can change much with that order. The plasma energy and colour can be far off if the moments are false.", "The lowest plasmon is taken as the first energy at which ε₁ rises through zero with an ε₂ under 2, or under 5 if that zero is sharp. The strongest peak of energy loss can lie far higher. Over 8 eV ε₁ often grazes zero, so the plasmon can be many eV wide, and another zero could have counted. Its energy hasn't been tested against measurement.", "The remaining notes are on the crystal's structure and ground state.", "r²SCAN can give a metal moments that are too large, or that the real one lacks, and can choose the wrong order."], "structure": {"cell": {"a": 4.029, "c": 8.501}, "sites": [["Ti", "4d", 0, 0.5, 0.25], ["Pd", "2a", 0, 0, 0], ["Sn", "2b", 0, 0, 0.5]], "relaxed_in": "r²SCAN", "starting_structure": "a calculated one from the Alexandria database"}, "values": {"unscreened_plasma_energy_of_free_electrons_eV": 4.53, "least_unscreened_plasma_energy_over_polarisations_eV": 2.86, "polarisation_of_plasmon_and_onset": "across c", "lowest_plasmon_eV": 15.29, "interband_onset_eV": null, "reflectance_percent": {"450 nm": 46, "550 nm": 48, "633 nm": 51, "650 nm": 51}, "permittivity_at_633_nm": {"ε1": 0.45, "ε2": 17}, "interband_ε2": {"0.5 eV": 35, "0.75 eV": 24, "1 eV": 22, "1.25 eV": 24, "1.5 eV": 21, "2 eV": 17, "3 eV": 12, "5 eV": 12}, "colour_CIELAB": {"L*": 75, "a*": 0, "b*": 2, "C*": 2}, "sunlight_absorbed_by_an_opaque_piece_percent": 45, "daylight_through_a_10_nm_film_percent": 28, "width_of_hyperbolic_range_eV": 0.0, "absorption_of_a_small_sphere_in_water_um2_per_um3": {"400 to 700 nm": 17, "700 to 1350 nm": 6.3}, "mean_interband_ε2_from_800_to_2500_nm": 24}, "ground_state": {"method": "r²SCAN", "program": "dft", "energy_above_hull_meV_per_atom": 5, "magnetic_order": "ferromagnetic"}, "notes_on_the_results": {"notes": ["The free electrons' plasma energy is 4.53 eV (5.2 across c and 2.9 along c). The plasmon is given for light polarised across c, where the crystal conducts best. That polarisation's ε₁ first rises through zero at 1.60 eV, but with an ε₂ of 19 that is too damped to count as a plasmon. The lowest zero that is sharp, or has little loss, is the plasmon at 15.29 eV.", "For light polarised across c, the ε₂ of the transitions between bands is already over 1 at 0.3 eV, the lowest energy that is looked at, so no onset is given. A clear window, in which it stays under 1 just above the plasmon, is looked for only where the plasmon lies under 5 eV.", "At 633 nm, by axis, ε is 1.6 + 17i across c and −1.8 + 18i along c. Depending on the polarisation, it reflects 49% across c and 54% along c, a contrast of 5 points.", "The absorption of a small sphere of it in water has no strong, clear peak between 0.5 and 5 eV, but rises to 39 μm² per μm³ by 5 eV. The sphere's plasmon needs ε₁ near −3.5 and a small ε₂.", "From 0.49 eV to 1.60 eV, ε₁ is negative for one polarisation and positive for another, and that is the widest of several such stretches. But to count as hyperbolic it has to be larger in size than ε₂ in both, and no such range is 0.05 eV wide. Within that stretch it comes nearest at 0.69 eV, where ε is −46 + 32i across c and 14 + 34i along c."]}, "run_times": {"this_property": ["r²SCAN single point with independent-particle optics (4 atoms, 3,456 k-points, 67 bands, k·p interpolation between the k-points, spin-polarised): 2.3 min on 4 vCPUs (AMD EPYC)."]}}